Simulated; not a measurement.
{"formula": "CoRh4CuGa2", "space_group": "P4/mmm", "property": "relaxed structure and formation energy", "method": {"name": "r²SCAN", "program": "dft", "known_error": "On magnetic metals in our tests, it missed measured formation enthalpies by 0.08 eV per atom and volumes by 2% on average. Its competing phases and elements may have used any of our builds. Put on one zero, their energies agreed within 0.13 meV per atom in nine of ten, but about one magnetic run in fifty ended in another state."}, "notes": ["A learned potential took the relaxation's first steps, and DFT finished it. No distortion of lower symmetry was looked for, except any that an order of spins or orbitals brings, so the crystal may be unstable against one.", "The hull is built from a list of measured and predicted phases of these elements, in the same method. Most of those were relaxed by a learned potential and then loosely by DFT, which in a few left the potential's cell as it was.", "In our tests the cohesive energies of 22 transition metals missed by 0.4 eV per atom on average, and a compound carries its elements' errors in proportion.", "The states at the Fermi level are averaged over about 0.1 eV.", "A label such as Ga1 counts that element's sites, in the structure's order.", "Our list of phases has no other structure of this formula, so none was compared.", "r²SCAN puts the magnetic metals Cr, Fe and Co too low in energy beside many of their compounds, so one that has been made can seem unstable, most of all where that element is among its competing phases. In our tests, the formation energies of CoSb, Co₂P, Zr₂Co, HfCo₂, FeGe, FeSi and Cr₃Si lay about 0.1 to 0.2 eV per atom above measured ones, but those of Pt's alloys with Cr or Fe (CrPt₃, FePt, FePt₃ and Fe₃Pt) lay about as far below.", "r²SCAN can give a metal moments that are too large, or that the real one lacks, and can choose the wrong order."], "structure": {"cell": {"a": 4.217, "c": 5.903}, "sites": [["Co", "1a", 0, 0, 0], ["Rh", "4i", 0, 0.5, 0.2489], ["Cu", "1d", 0.5, 0.5, 0.5], ["Ga", "1b", 0, 0, 0.5], ["Ga", "1c", 0.5, 0.5, 0]], "relaxed_in": "r²SCAN", "before_relaxation": {"source": "a calculated one from the Open Quantum Materials Database", "space_group": "P4/mmm", "cell": {"a": 4.229, "c": 6.035}, "sites": [["Co", "1a", 0, 0, 0], ["Rh", "4i", 0, 0.5, 0.247], ["Cu", "1d", 0.5, 0.5, 0.5], ["Ga", "1b", 0, 0, 0.5], ["Ga", "1c", 0.5, 0.5, 0]]}}, "values": {"formation_energy_eV_per_atom": -0.402, "energy_above_hull_meV_per_atom": 27, "cohesive_energy_eV_per_atom": 4.91, "band_gap_eV": 0.0, "states_at_fermi_level_per_eV_per_atom": 0.46, "unenhanced_sommerfeld_coefficient_mJ_per_K2_per_mol_of_atoms": 1.08, "density_g_per_cm3": 10.66, "volume_Å3_per_atom": 13.12, "magnetic_order": "ferromagnetic", "kind_of_order_is_decided_in_this_method": true, "net_moment_μB_per_formula_unit": 3.67, "dimensions_of_bonding": 3, "is_polar": false, "nearest_neighbours_Å": {"Co–Rh": 2.57, "Rh–Ga": 2.57, "Rh–Cu": 2.58}, "neighbours": {"Co": "8 Rh at 2.57 Å and 6 Ga (2 at 2.95 and 4 at 2.98 Å)", "Rh": "2 Co at 2.57 Å, 4 Ga (2 at 2.57 and 2 at 2.58 Å), 2 Cu at 2.58 Å and 6 Rh (1 at 2.94, 1 at 2.96 and 4 at 2.98 Å)", "Cu": "8 Rh at 2.58 Å and 6 Ga (2 at 2.95 and 4 at 2.98 Å)", "Ga1": "8 Rh at 2.58 Å, 2 Co at 2.95 Å and 4 Cu at 2.98 Å", "Ga2": "8 Rh at 2.57 Å, 2 Cu at 2.95 Å and 4 Co at 2.98 Å"}, "lowest_mixture_of_other_formulas": [{"formula": "Rh3CuGa2", "space_group": "P-3m1", "share_of_atoms": 0.75, "formation_energy_eV_per_atom": -0.564, "structure_is_by_analogy": true}, {"formula": "Co7Rh6", "space_group": "R-3m", "share_of_atoms": 0.232, "formation_energy_eV_per_atom": -0.029, "structure_is_from": "our own calculations"}, {"formula": "Rh", "share_of_atoms": 0.018}], "energy_above_that_mixture_meV_per_atom": 27}, "notes_on_the_results": {"notes": ["The formation energy is relative to ferromagnetic fcc Co (lower in r²SCAN than its usual form), fcc Rh, fcc Cu and α-Ga."]}, "run_times": {"relaxation_and_ground_state": ["The learned potential PET-OMat, first guess at the structure, which DFT may not use (8 atoms): 8 s on 4 vCPUs (AMD EPYC).", "r²SCAN single point, 11 runs: from 7 s (8 atoms, 96 k-points, spin-polarised) to 47 s (16 atoms, 144 k-points, spin-polarised, light settings) on 4 vCPUs (AMD EPYC), summing to 4.1 min.", "r²SCAN single point, 3 runs (spin-polarised): from 17 s (16 atoms, 150 k-points, light settings) to 32 s (32 atoms, 72 k-points, light settings) on 16 vCPUs (AMD EPYC), summing to 75 s.", "r²SCAN relaxation, 2 runs (spin-polarised, 6 steps): 14 s (8 atoms, 392 k-points) and 28 s (16 atoms, 196 k-points) on 16 vCPUs (AMD EPYC).", "r²SCAN single point with band energies (8 atoms, 810 k-points, bands at 207 k-points, spin-polarised): 22 s on 16 vCPUs (AMD EPYC).", "Together these used 54 vCPU-minutes."]}}